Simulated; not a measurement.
{"material": "amorphous SiO₂/largely crystalline HfO₂ with an oxide layer of 75% Pr and 25% Zr", "family": "dipole layers between amorphous silica and largely crystalline hafnia", "design": {"dopant": "Zr", "codopant": "Pr", "share": 75}, "added_cations_1e14_per_cm2": {"Pr": 5.44, "Zr": 1.81}, "method": "Learned potentials made this structure. NEP89 quenched the two films, and PET-MAD relaxed them, and then, with every mass set to 25 u, melted the middle of the stack at 5000 K, held it at 3200 K for 4.5 ps, cooled it to 1400 K in 9 ps and then to 100 K, and relaxed it. r²SCAN in our DFT code at 500 eV (PAW, Γ point, dipole correction) then relaxed it for up to 12 steps, towards 0.12 eV/Å. Atoms tagged 0 stayed where the potentials put them, and those tagged 2 moved as one body. The undoped stacks' and crystalline oxides' values were calculated beforehand in our DFT code, with the same PAW files. A threshold shift is the vacuum step of a blank, which is the same stack with a layer of HfO₂, less this stack's. The learned potential is poor for open 4f shells, so it melted La in place of Pr, and only the DFT relaxation tells the two apart. There Pr is trivalent, with its 4f electrons held in the core, so their levels are left out of the gap.", "check_against_measurements": "This method missed its check: for six elements, differences between mean shifts were 0.32 V off, where 0.25 was allowed and predicting no change gives 0.44. That supports a large change's direction, and not its size. The other quantities are unchecked. No measured shift was compared for Pr. No measured shift was compared for Zr.", "limits": "There is no silicon channel, gate metal or fixed charge, and the layer was put at the interface by hand. The potentials have no explicit long-range electrostatics. PET-MAD's energies favour large dipoles more than r²SCAN's do, so it probably exaggerates differences between layers. The slab's free faces can set its gap. The melt's height is fixed by an assumed volume for each oxide, which the added thickness mostly repeats.", "note": "This is one small glass. Its step scatters from glass to glass by 0.6 to 1.2 V, depending on the layer, so only the mean of many is a prediction. A state's shares are as our DFT code divides it among the atoms, and another division would give other shares.", "caution": "Some of these results are doubtful; see the notes after them.", "zero_of_the_shifts": "The blank only adds HfO₂ to HfO₂, which should shift nothing, yet its vacuum step lies 0.26 ± 0.05 V from that of the stack with no layer, for an unknown cause. So the zero of these shifts is unsure by about that much, and those from the blank were mostly more negative than the measured ones.", "threshold_shift_of_all_cells_V": {"mean": -0.411, "standard_error": 0.062, "cells": 128, "mean_from_the_stack_with_no_layer": -0.146}, "r2SCAN": {"vacuum_step_hafnia_less_silica_eV": -0.841, "slab_gap_eV": 3.739, "highest_filled_state_shares": {"O": 0.95, "Si": 0.0, "Hf": 0.05, "Pr": 0.0, "Zr": 0.0}, "lowest_empty_state_shares": {"O": 0.47, "Si": 0.0, "Hf": 0.38, "Pr": 0.12, "Zr": 0.03}, "threshold_shift_V": 0.045, "largest_force_left_eV_per_angstrom": 0.093, "dopants": {"Pr": {"effective_coordination_number": 5.81, "oxygen_bond_angstrom": 2.436, "share_of_its_oxygens_on_Si": 0.4, "share_of_its_oxygens_on_Hf": 0.7}, "Zr": {"effective_coordination_number": 5.38, "oxygen_bond_angstrom": 2.093, "share_of_its_oxygens_on_Si": 0.58, "share_of_its_oxygens_on_Hf": 0.33}}, "Si_O_Si_bridges": 40, "oxygens_on_one_Si": 16, "O_O_bonds": 0}, "structure_from_the_learned_potentials": {"cell_angstrom": [10.5, 10.5, 29.0], "elements": "O Si O O Si O O O Si O O O Si Si O O Si O O Si Si Si O O O O O O O Si Si O O Si O Si Si O Si O O O O O O O Si O O Si O Si O Si O Si O O O Si O O O Si O O Si Si O O O O O O Hf O O Hf O Hf O Hf O O Hf O O O O O O Hf O O Hf Hf O O Hf O Hf O O O O O O Hf Hf Hf O Hf O Hf Hf O Hf O O O O Hf O O O Hf Hf O O Hf O O O Hf O O Hf O O O Hf O O O O O O O O O O Pr Pr Pr Pr O Pr Pr O O O Zr Zr O O", "tags": "111010011110011110000000011011011100110100001000111110100110100100001011222122221211212122112121111122112111112221121122112212211222121112221221111111111111111111111", "positions_angstrom": [[1.832, 8.107, 14.75], [8.563, 6.285, 16.325], [5.99, 6.183, 9.019], [5.727, 4.44, 7.174], [3.222, 8.245, 11.338], [9.86, 3.636, 5.775], [4.069, 10.345, 7.513], [9.47, 7.907, 13.175], [0.755, 10.153, 10.969], [6.864, 3.738, 9.502], [6.622, 10.037, 12.754], [3.89, 1.062, 5.171], [5.192, 7.603, 5.959], [6.835, 10.422, 9.418], [0.978, 4.573, 9.818], [3.215, 5.721, 8.931], [1.584, 5.845, 9.078], [2.062, 2.992, 5.523], [9.553, 6.292, 5.933], [6.739, 4.906, 8.332], [4.602, 10.347, 5.968], [10.162, 10.208, 6.4], [0.714, 2.523, 7.711], [4.682, 3.587, 5.086], [3.867, 2.398, 7.429], [6.928, 7.452, 12.293], [4.954, 2.117, 11.955], [0.279, 1.008, 5.603], [9.074, 2.535, 8.979], [9.936, 7.707, 9.814], [3.622, 2.554, 5.81], [0.959, 7.133, 9.946], [8.498, 3.03, 11.568], [6.107, 8.784, 11.897], [6.201, 0.14, 6.136], [4.479, 6.776, 8.802], [2.439, 6.781, 13.943], [0.523, 1.083, 10.15], [4.22, 1.172, 8.455], [3.405, 1.414, 9.854], [7.399, 4.626, 5.198], [4.439, 8.884, 5.261], [8.222, 4.952, 7.646], [5.248, 6.187, 5.164], [5.776, 1.006, 8.863], [1.017, 6.368, 7.64], [5.783, 4.693, 5.582], [9.318, 7.638, 8.268], [8.988, 6.822, 10.785], [8.478, 6.899, 12.35], [3.099, 0.579, 12.533], [3.444, 1.828, 11.466], [10.015, 9.216, 10.438], [8.778, 4.847, 6.099], [6.324, 9.219, 10.352], [7.301, 9.563, 6.638], [8.658, 9.953, 5.859], [1.414, 5.525, 14.24], [2.462, 7.166, 12.31], [10.303, 7.266, 7.024], [7.681, 0.993, 10.344], [10.142, 0.188, 7.955], [4.367, 7.405, 7.329], [7.928, 2.67, 10.114], [7.586, 9.566, 8.241], [0.325, 8.695, 6.37], [10.347, 1.604, 8.722], [0.586, 2.57, 6.095], [8.605, 5.419, 12.933], [6.732, 8.081, 6.236], [4.504, 8.783, 12.246], [4.057, 7.759, 10.028], [8.795, 9.548, 21.899], [5.296, 6.825, 22.098], [1.796, 8.3, 23.484], [5.034, 5.076, 17.798], [3.538, 1.904, 23.908], [0.042, 0.463, 22.378], [5.289, 4.296, 21.902], [0.042, 5.712, 22.385], [9.071, 0.517, 17.943], [5.298, 8.299, 23.489], [0.028, 8.777, 19.407], [5.189, 10.096, 15.292], [7.044, 0.461, 22.385], [5.296, 3.931, 15.329], [7.041, 1.901, 23.913], [6.991, 0.318, 20.236], [0.046, 9.595, 23.851], [1.794, 6.825, 22.096], [3.516, 1.623, 14.784], [5.395, 4.891, 19.731], [1.792, 1.576, 22.092], [3.465, 5.435, 20.125], [8.79, 3.048, 23.489], [3.751, 3.035, 16.192], [5.066, 7.145, 19.312], [2.65, 8.469, 18.786], [8.931, 10.076, 19.696], [9.382, 7.71, 16.29], [1.79, 3.047, 23.485], [7.049, 9.595, 23.861], [1.07, 6.284, 17.739], [6.745, 1.687, 14.193], [3.545, 7.155, 23.908], [7.16, 5.52, 20.301], [3.538, 0.526, 20.217], [5.208, 1.263, 19.36], [3.19, 6.551, 18.39], [0.029, 1.608, 16.846], [0.042, 1.9, 23.909], [3.543, 5.712, 22.383], [8.794, 6.826, 22.097], [1.585, 1.497, 13.773], [1.737, 10.046, 19.633], [8.792, 1.578, 22.096], [5.056, 5.909, 15.912], [5.475, 9.954, 18.375], [3.548, 9.597, 23.86], [0.047, 7.153, 23.912], [0.06, 0.618, 20.309], [10.003, 6.972, 18.801], [5.301, 9.546, 21.903], [5.294, 1.574, 22.099], [6.208, 3.011, 19.465], [8.796, 8.299, 23.486], [7.043, 5.711, 22.386], [8.815, 2.191, 15.902], [1.537, 2.819, 15.684], [3.543, 0.462, 22.382], [7.033, 4.343, 23.863], [1.8, 9.546, 21.898], [1.567, 0.488, 17.898], [5.29, 3.049, 23.488], [7.897, 8.345, 19.311], [10.234, 5.673, 20.183], [0.911, 4.713, 16.259], [8.784, 4.298, 21.905], [7.047, 7.151, 23.914], [1.79, 4.296, 21.902], [6.013, 8.7, 19.824], [0.035, 4.343, 23.859], [3.538, 4.346, 23.86], [0.068, 3.429, 17.724], [0.464, 10.487, 12.551], [4.086, 7.449, 16.802], [9.48, 5.147, 15.611], [0.852, 0.204, 15.267], [8.547, 5.851, 17.905], [8.765, 10.07, 14.766], [10.381, 2.516, 13.443], [8.655, 0.846, 12.734], [3.301, 9.634, 16.497], [8.758, 3.918, 19.583], [0.288, 4.316, 11.963], [4.425, 1.822, 17.597], [7.246, 0.39, 16.214], [7.751, 3.805, 14.438], [2.243, 2.798, 12.036], [3.966, 6.414, 14.323], [2.918, 4.889, 16.639], [10.288, 8.827, 14.739], [5.056, 0.716, 13.56], [2.166, 9.373, 10.812], [7.081, 6.19, 15.662]]}, "structure_after_r2SCAN": {"cell_angstrom": [10.5, 10.5, 29.0], "elements": "O Si O O Si O O O Si O O O Si Si O O Si O O Si Si Si O O O O O O O Si Si O O Si O Si Si O Si O O O O O O O Si O O Si O Si O Si O Si O O O Si O O O Si O O Si Si O O O O O O Hf O O Hf O Hf O Hf O O Hf O O O O O O Hf O O Hf Hf O O Hf O Hf O O O O O O Hf Hf Hf O Hf O Hf Hf O Hf O O O O Hf O O O Hf Hf O O Hf O O O Hf O O Hf O O O Hf O O O O O O O O O O Pr Pr Pr Pr O Pr Pr O O O Zr Zr O O", "tags": "111010011110011110000000011011011100110100001000111110100110100100001011222122221211212122112121111122112111112221121122112212211222121112221221111111111111111111111", "positions_angstrom": [[2.015, 8.422, 14.549], [8.825, 6.691, 16.152], [5.983, 6.176, 9.02], [5.727, 4.44, 7.174], [3.304, 8.41, 11.227], [9.86, 3.636, 5.775], [4.069, 10.345, 7.513], [9.531, 8.079, 13.102], [0.786, 10.216, 10.95], [6.842, 3.737, 9.476], [6.689, 10.252, 12.707], [3.89, 1.062, 5.171], [5.192, 7.603, 5.959], [6.874, 10.45, 9.422], [0.937, 4.572, 9.765], [3.198, 5.762, 8.989], [1.56, 5.86, 9.084], [2.062, 2.992, 5.523], [9.553, 6.292, 5.933], [6.739, 4.906, 8.332], [4.602, 10.347, 5.968], [10.162, 10.208, 6.4], [0.714, 2.523, 7.711], [4.682, 3.587, 5.086], [3.867, 2.398, 7.429], [6.949, 7.617, 12.433], [5.016, 2.344, 11.792], [0.279, 1.008, 5.603], [9.028, 2.503, 8.829], [9.92, 7.772, 9.799], [3.622, 2.554, 5.81], [0.906, 7.122, 9.972], [8.655, 3.18, 11.396], [6.163, 8.945, 11.94], [6.201, 0.14, 6.136], [4.479, 6.776, 8.802], [2.572, 7.053, 13.781], [0.496, 1.156, 10.172], [4.22, 1.172, 8.455], [3.388, 1.474, 9.819], [7.399, 4.626, 5.198], [4.439, 8.884, 5.261], [8.222, 4.952, 7.646], [5.248, 6.187, 5.164], [5.767, 0.99, 8.889], [1.017, 6.368, 7.64], [5.783, 4.693, 5.582], [9.318, 7.638, 8.268], [8.872, 7.004, 10.746], [8.5, 7.078, 12.339], [3.189, 0.785, 12.489], [3.497, 2.005, 11.381], [10.067, 9.284, 10.394], [8.778, 4.847, 6.099], [6.447, 9.24, 10.379], [7.301, 9.563, 6.638], [8.658, 9.953, 5.859], [1.546, 5.819, 14.11], [2.51, 7.334, 12.15], [10.303, 7.266, 7.024], [7.71, 1.062, 10.326], [10.142, 0.188, 7.955], [4.367, 7.405, 7.329], [7.972, 2.724, 10.025], [7.586, 9.566, 8.241], [0.325, 8.695, 6.37], [10.347, 1.604, 8.722], [0.586, 2.57, 6.095], [8.716, 5.577, 12.843], [6.732, 8.081, 6.236], [4.549, 8.947, 12.169], [4.112, 7.879, 9.933], [9.23, 10.277, 21.641], [5.73, 7.554, 21.84], [2.231, 9.029, 23.226], [5.294, 5.714, 17.59], [3.972, 2.633, 23.65], [0.477, 1.192, 22.12], [5.723, 5.025, 21.643], [0.477, 6.441, 22.127], [9.401, 0.872, 17.664], [5.732, 9.028, 23.23], [0.47, 9.359, 19.197], [5.35, 10.481, 15.179], [7.478, 1.19, 22.127], [5.512, 4.342, 15.147], [7.476, 2.63, 23.655], [7.476, 1.002, 20.006], [0.48, 10.324, 23.593], [2.228, 7.554, 21.838], [3.676, 1.963, 14.664], [5.815, 5.566, 19.492], [2.227, 2.305, 21.834], [3.9, 6.137, 19.93], [9.224, 3.777, 23.231], [3.981, 3.426, 16.002], [5.441, 7.837, 18.987], [3.02, 9.094, 18.476], [9.368, 10.641, 19.492], [9.654, 8.108, 16.114], [2.225, 3.776, 23.227], [7.483, 10.324, 23.603], [1.398, 6.829, 17.495], [6.948, 2.012, 14.021], [3.98, 7.884, 23.65], [7.543, 6.257, 20.061], [3.967, 1.19, 19.957], [5.678, 1.895, 19.15], [3.515, 7.134, 18.165], [0.261, 2.065, 16.671], [0.477, 2.629, 23.651], [3.978, 6.441, 22.125], [9.229, 7.555, 21.839], [1.733, 1.806, 13.683], [2.164, 10.677, 19.386], [9.227, 2.307, 21.838], [5.277, 6.348, 15.67], [6.015, 10.595, 18.184], [3.982, 10.326, 23.601], [0.481, 7.882, 23.654], [0.477, 1.261, 20.032], [10.305, 7.604, 18.528], [5.735, 10.275, 21.645], [5.728, 2.303, 21.841], [6.659, 3.691, 19.235], [9.231, 9.028, 23.228], [7.477, 6.44, 22.128], [8.955, 2.637, 15.858], [1.68, 3.222, 15.457], [3.977, 1.191, 22.124], [7.468, 5.072, 23.604], [2.234, 10.276, 21.64], [1.958, 1.09, 17.643], [5.724, 3.778, 23.229], [8.331, 8.908, 19.096], [10.631, 6.357, 19.925], [1.16, 5.153, 16.142], [9.219, 5.027, 21.646], [7.482, 7.88, 23.655], [2.225, 5.025, 21.644], [6.447, 9.287, 19.614], [0.47, 5.072, 23.6], [3.973, 5.076, 23.601], [0.328, 3.87, 17.596], [0.511, 10.533, 12.54], [4.274, 7.896, 16.474], [9.706, 5.513, 15.472], [1.089, 0.501, 15.162], [8.852, 6.323, 17.743], [8.956, 10.408, 14.636], [10.466, 2.682, 13.337], [8.75, 1.098, 12.608], [3.312, 10.02, 16.16], [9.136, 4.544, 19.373], [0.314, 4.517, 11.938], [4.916, 2.43, 17.39], [7.443, 0.755, 16.104], [7.877, 4.148, 14.476], [2.326, 3.014, 11.944], [4.105, 6.683, 14.1], [3.176, 5.238, 16.461], [10.477, 9.193, 14.468], [5.234, 1.066, 13.467], [2.226, 9.524, 10.711], [7.332, 6.588, 15.504]]}, "notes_on_the_results": {"known_limit": "Where our DFT code holds a lanthanide's 4f shell in the core, it uses pslibrary's PAW files with an added f projector. That projector was set by agreement with VASP, so a repeat in VASP isn't wholly independent. "}, "run_times": ["melt and quench of 2 cells with the learned potential PET-MAD, 64 runs (165 atoms): 2,134 to 5,197 s each on 4 vCPUs (AMD EPYC, Intel Xeon).", "r²SCAN relaxation in our DFT code, 128 runs (165 atoms): 143 to 984 s each on 16 vCPUs (AMD EPYC, Intel Xeon).", "HSE06 single point in our DFT code, 4 runs (165 atoms): 661 to 1,002 s each on 16 vCPUs (AMD EPYC, Intel Xeon)."]}